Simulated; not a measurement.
{"formula": "Pb4TeBr6", "space_group": "Cm", "property": "relaxed structure and formation energy", "method": {"name": "r²SCAN+rVV10", "program": "dft"}, "notes": ["The values with spin–orbit coupling rest on a further run, with no atom moved. All the others leave it out. In our tests on four compounds of Pb, formation energies lay 0.12 eV per atom below measured enthalpies on average without the coupling, and 0.03 below with it.", "The hull is built from a list of measured and predicted phases of these elements, in the same method. Most of those were relaxed by a learned potential and then loosely by DFT, which in a few left the potential's cell as it was.", "Without spin–orbit coupling, which lowers free atoms of Tl, Pb, Bi and Po, the cohesive energy is too high.", "A label such as Pb1 counts that element's sites, in the structure's order.", "The formation energy is relative to fcc Pb, trigonal Te and solid Br₂.", "Our list of phases has no other structure of this formula, so none was compared.", "Without spin–orbit coupling, the gap in r²SCAN+rVV10 of a compound of Pb, Bi or Po can be far wider than the real one, as it is in PbTe and Bi₂Te₃.", "With spin–orbit coupling a gap in r²SCAN+rVV10 is usually too narrow, so it needn't be nearer the real one than the gap without."], "caution": "Some of these results are doubtful; see the notes after them.", "structure": {"cell": {"a": 18.112, "b": 4.482, "c": 9.808, "beta": 120.52}, "sites": [["Pb", "2a", 0, 0, 0], ["Pb", "2a", 0.2235, 0, 0.4922], ["Pb", "2a", 0.4567, 0, 0.4367], ["Pb", "2a", 0.7103, 0, 0.9418], ["Te", "2a", 0.1994, 0, 0.143], ["Br", "2a", 0.0881, 0, 0.6142], ["Br", "2a", 0.3268, 0, 0.855], ["Br", "2a", 0.514, 0, 0.8124], ["Br", "2a", 0.575, 0, 0.2918], ["Br", "2a", 0.8439, 0, 0.5403], ["Br", "2a", 0.896, 0, 0.1992]], "relaxed_in": "r²SCAN+rVV10", "before_relaxation": {"source": "a calculated one from the Alexandria database", "space_group": "Cm", "cell": {"a": 18.666, "b": 4.561, "c": 10.027, "beta": 119.03}, "sites": [["Pb", "2a", 0, 0, 0], ["Pb", "2a", 0.2159, 0, 0.4954], ["Pb", "2a", 0.4515, 0, 0.4136], ["Pb", "2a", 0.6974, 0, 0.9376], ["Te", "2a", 0.1865, 0, 0.1348], ["Br", "2a", 0.0707, 0, 0.5902], ["Br", "2a", 0.301, 0, 0.832], ["Br", "2a", 0.5016, 0, 0.8047], ["Br", "2a", 0.5605, 0, 0.2735], ["Br", "2a", 0.8253, 0, 0.5268], ["Br", "2a", 0.879, 0, 0.1821]]}}, "values": {"formation_energy_eV_per_atom": -0.925, "energy_above_hull_meV_per_atom": 27, "cohesive_energy_eV_per_atom": 3.09, "band_gap_eV": 1.99, "gap_is_direct": false, "least_direct_gap_eV": 2.06, "density_g_per_cm3": 6.95, "volume_Å3_per_atom": 31.17, "magnetic_order": "none", "formation_energy_with_spin_orbit_eV_per_atom": -0.833, "band_gap_with_spin_orbit_eV": 1.32, "least_direct_gap_with_spin_orbit_eV": 1.46, "dimensions_of_bonding": 3, "is_polar": true, "nearest_neighbours_Å": {"Pb–Br": 2.99, "Pb–Te": 3.06}, "neighbours": {"Pb1": "7 Br (2 at 2.99, 3 at 3.33 and 2 at 3.52 Å) and 1 Te at 3.14 Å [1 more Br at 3.92 Å]", "Pb2": "6 Br at 2.99 to 3.28 Å and 1 Te at 3.23 Å", "Pb3": "8 Br at 3.01 to 3.51 Å", "Pb4": "6 Br at 3.01 to 3.61 Å and 2 Te at 3.06 Å", "Te": "4 Pb (2 at 3.06, 1 at 3.14 and 1 at 3.23 Å)", "Br1": "5 Pb (2 at 3.08, 1 at 3.23 and 2 at 3.61 Å)", "Br2": "5 Pb (1 at 3.07, 2 at 3.47 and 2 at 3.52 Å)", "Br3 and Br6": "4 Pb at 2.99 to 3.33 Å", "Br4": "5 Pb (1 at 3.11, 2 at 3.28 and 2 at 3.33 Å)", "Br5": "4 Pb (2 at 2.99 and 2 at 3.51 Å, the nearest two 97° apart)"}, "lowest_mixture_of_other_formulas": [{"formula": "PbBr2", "space_group": "Pnma", "share_of_atoms": 0.818, "formation_energy_eV_per_atom": -1.055, "structure_is_from": "the Materials Project"}, {"formula": "PbTe", "space_group": "Fm-3m", "share_of_atoms": 0.182, "formation_energy_eV_per_atom": -0.489, "structure_is_from": "the Materials Project"}], "energy_above_that_mixture_meV_per_atom": 27}, "notes_on_the_results": {"notes": ["DFT reaches this structure both by itself and after a learned potential has taken the relaxation's first steps. No distortion of lower symmetry was looked for, except any that an order of spins or orbitals brings, so the crystal may be unstable against one.", "The crystal's relaxation moved far from the starting structure.", "Through its 0 to 2 Te and 6 to 8 Br, each Pb shares faces with 1 to 4 Pb, edges with 4 to 7 Pb, and corners with 8 Pb.", "No moments survive from a start with parallel spins.", "The band gap is indirect, from a point near k = (1, 0.05, −0.5) to the zone-boundary point k = (0, 0, 0.5). The least direct gap lies at the zone-boundary point k = (0, 0, 0.5). Here k is in the reciprocal axes of the conventional cell."], "on_the_method": {"known_error": "On compounds with a large volume per atom in our tests, it missed measured formation enthalpies by 0.06 eV per atom and volumes by 1.7% on average. Its competing phases and elements may have used any of our builds. Put on one zero, their energies agreed within 0.13 meV per atom in nine of ten, but about one magnetic run in fifty ended in another state."}}, "run_times": {"relaxation_and_ground_state": ["The learned potential PET-MAD, first guess at the structure, which DFT may not use (11 atoms): 11 s on 4 vCPUs (Intel Xeon).", "r²SCAN+rVV10 single point, 3 runs (11 atoms): from 21 s (24 k-points) to 46 s (36 k-points, spin-polarised) on 4 vCPUs (Intel Xeon), summing to 92 s.", "r²SCAN+rVV10 relaxation, 4 runs (11 atoms): from 7 s (24 k-points, 4 steps) to 27 s (36 k-points, 10 steps) on 16 vCPUs (Intel Xeon), summing to 71 s.", "r²SCAN+rVV10 single point with band energies, 3 runs (11 atoms, 36 k-points): from 16 s (bands at 90 k-points) to 20 s (bands at 64 k-points) on 16 vCPUs (Intel Xeon), summing to 55 s.", "r²SCAN+rVV10+SOC single point with band energies, 2 runs (11 atoms, 24 k-points): 9 s (bands at 10 k-points) and 39 s (with a search for the band edges over many further k-points) on 16 vCPUs.", "Together these used 53 vCPU-minutes."]}}